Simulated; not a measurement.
{"formula": "NaCuZr2F11", "space_group": "P-1", "property": "Bader charges", "method": {"name": "r²SCAN+U (U = 3 eV on Cu), with Bader's analysis of the density", "program": "our DFT code", "known_error": "In our tests on over 100 crystals, our DFT code's and VASP's mean charges of an element differed by 0.01 e in the median, and by about 0.3 e at most, in perchlorates, where our DFT code's match a calculation with all the electrons."}, "notes": ["A Bader charge is not an oxidation state: in a salt it's usually smaller, and in an alloy it also counts how the atoms share the space.", "Our own script averages the atoms' charges, and gives any maximum of the density on a bond between two like atoms of a non-metal or metalloid to those atoms.", "The remaining notes are on the crystal's structure and ground state.", "In our tests on five chlorides and bromides, the gap in r²SCAN with a U was up to 1.5 eV too narrow. We have tested no fluoride, whose gap may be several eV too narrow.", "r²SCAN+U can choose the wrong magnetic order, or give one to a crystal that really has none."], "caution": "The crystal's structure or ground state is in some doubt; see the notes after the results.", "values": {"mean_charges_e": {"Na": 0.92, "Cu": 1.5, "Zr": 2.9, "F": -0.75}, "mean_basin_volumes_Å3": {"Na": 8.3, "Cu": 9.2, "Zr": 9.5, "F": 15.5}}, "structure": {"cell": {"a": 5.44, "b": 5.768, "c": 7.669, "alpha": 110.64, "beta": 96.41, "gamma": 106.45}, "sites": [["Na", "1a", 0, 0, 0], ["Cu", "1g", 0, 0.5, 0.5], ["Zr", "2i", 0.4861, 0.2677, 0.7637], ["F", "1f", 0.5, 0, 0.5], ["F", "2i", 0.2004, 0.9286, 0.7205], ["F", "2i", 0.203, 0.3786, 0.6509], ["F", "2i", 0.2521, 0.5088, 0.346], ["F", "2i", 0.2256, 0.8021, 0.1139], ["F", "2i", 0.3598, 0.3305, 0.0277]], "relaxed_in": "r²SCAN+U (U = 3 eV on Cu)", "starting_structure": "a calculated one from the Materials Project"}, "ground_state": {"method": "r²SCAN+U", "program": "our DFT code", "energy_above_hull_meV_per_atom": 11, "magnetic_order": "ferromagnetic", "kind_of_order_is_decided_in_this_method": false}, "notes_on_the_results": {"notes": ["The remaining notes are on the crystal's structure and ground state.", "The magnetic order is undecided, since the lowest states are too close to rank with confidence."]}, "run_times": {"this_property": ["Our DFT code, r²SCAN+U single point with Bader charges (15 atoms, 240 k-points, spin-polarised): 50 s on 16 vCPUs (AMD EPYC)."]}}